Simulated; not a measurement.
{"formula": "RbKZrO3", "space_group": "C2/c", "property": "spin–orbit splittings at the band edges", "method": {"name": "r²SCAN with spin–orbit coupling", "program": "dft", "known_error": "In our tests on 11 semiconductors with no atom heavier than tellurium, r²SCAN's split-off energies were typically 5% under the measured ones (in Carrier and Wei, arXiv:cond-mat/0403409), while its gaps are usually too narrow, and its spin splittings have had only one test against measurement (Sakano et al., arXiv:1205.3005)."}, "notes": ["The bands, and so the gap, were made self-consistent with spin–orbit coupling, with no atom moved.", "The crystal has an inversion, which with time reversal keeps every level twofold, so no band's spins are split.", "The remaining notes are on the crystal's structure and ground state.", "The gap in r²SCAN is typically 20 to 30% too narrow, by our tests."], "structure": {"cell": {"a": 6.386, "b": 12.487, "c": 5.88, "beta": 97.64}, "sites": [["Rb", "4e", 0, 0.2449, 0.25], ["K", "4e", 0, 0.9154, 0.25], ["Zr", "4e", 0, 0.5525, 0.25], ["O", "4e", 0, 0.7071, 0.25], ["O", "8f", 0.2029, 0.4752, 0.4972]], "relaxed_in": "r²SCAN", "starting_structure": "a calculated one from the Alexandria database"}, "values": {"r²SCAN_gap_without_the_coupling_eV": 4.07, "r²SCAN_gap_with_the_coupling_eV": 4.07, "valence_top_at": "Γ", "conduction_bottom_at": "Γ", "valence_spin_splitting_meV": 0, "valence_spin_splitting_coefficient_α_eV_Å": 0, "conduction_spin_splitting_meV": 0, "conduction_spin_splitting_coefficient_α_eV_Å": 0}, "ground_state": {"method": "r²SCAN", "program": "dft", "energy_above_hull_meV_per_atom": 8, "magnetic_order": "none"}, "notes_on_the_results": {"notes": ["Without the coupling, neither edge is a threefold level that lies clear of the other bands, so no split-off energy is given."]}, "run_times": {"this_property": ["r²SCAN+SOC single point with band energies (12 atoms, 45 k-points, with a search for the band edges over many further k-points): 14 s on 16 vCPUs (Intel Xeon)."]}}